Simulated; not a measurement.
{"series": "GaSe-type Ga₂SeTe (Te–Ga–Ga–Se from the bottom) on one layer, antiparallel, on a common lattice", "what_changes": "the lower layer", "about": "These values are gathered from the members' own records, and the series may have further members that aren't given here. A pair of members is compared in the methods that have both. The methods disagree on it if two put it in opposite orders, each by more than any stated margin, and it's otherwise too close to tell if one is within that margin. Signs are counted likewise. A percentage is null where the mean size is within the margin. Agreement between methods doesn't show that they're right.", "quantities": [{"quantity": "the barrier to sliding out of the lower hollow, in meV per cell"}, {"quantity": "the binding energy, in meV/Å²"}, {"quantity": "the spacing in the lower hollow, in Å", "methods_and_checks": ["Plane-wave PAW DFT in VASP, for free-standing layers with static nuclei, each in its method's own structure. Any values in HSE06 or the RPA are instead single points on the r²SCAN+rVV10 structures. Each layer's type of structure is assumed, and it may never have been made in that form. r²SCAN+rVV10's steps are 10% off measured ones in bilayers and 20% in thicker stacks, for BN and dichalcogenides. It puts MoS₂'s above those of WS₂, MoSe₂ and WSe₂, where the one study of all four puts it lowest. Barriers, binding energies and gaps weren't checked against measurements, and the one wall's width that was is 51% too large. "], "members": [{"member": "GaSe-type Ga₂SeTe (Se–Ga–Ga–Te from the bottom)", "r²SCAN+rVV10": 3.596, "LDA": 3.34}, {"member": "SnSe₂", "note": "In r²SCAN+rVV10, rev-vdW-DF2, rev-vdW-DF2 with spin–orbit coupling, optB86b-vdW and LDA a gap is under 0.15 eV, or closed. So small a gap is rough, since the k-mesh and the smearing can move it by a few hundredths of an eV or more. In LDA at least one stacking is a semimetal, so the barriers, and any energies from the usual k-points, are rough. Its own record lists a doubt.", "r²SCAN+rVV10": 3.313, "LDA": 3.014}, {"member": "ZrSe₂", "note": "In r²SCAN+rVV10, rev-vdW-DF2, rev-vdW-DF2 with spin–orbit coupling, optB86b-vdW and LDA a gap is under 0.15 eV, or closed. So small a gap is rough, since the k-mesh and the smearing can move it by a few hundredths of an eV or more. In LDA at least one stacking is a semimetal, so the barriers, and any energies from the usual k-points, are rough. Its own record lists a doubt.", "r²SCAN+rVV10": 3.309, "LDA": 3.032}], "agreement": {"margin": 0.005, "all methods": {"on_each_member's_sign": {"agree": 3, "disagree": 0}, "on_each_pair's_order": {"agree": 2, "disagree": 0, "too_close_to_tell": 1}}, "LDA against r²SCAN+rVV10": {"on_each_member's_sign": {"agree": 3, "disagree": 0}, "on_each_pair's_order": {"agree": 2, "disagree": 0, "too_close_to_tell": 1}, "mean_difference": -0.277, "mean_absolute_difference_as_percent_of_the_mean_size": 8.1, "mean_absolute_difference_in_changes_between_members_as_percent_of_their_mean_size": 15.0}}}, {"quantity": "the gap in the hollow that is lower in r²SCAN+rVV10, in eV", "methods_and_checks": ["Plane-wave PAW DFT in VASP, for free-standing layers with static nuclei, each in its method's own structure. Any values in HSE06 or the RPA are instead single points on the r²SCAN+rVV10 structures. Each layer's type of structure is assumed, and it may never have been made in that form. r²SCAN+rVV10's steps are 10% off measured ones in bilayers and 20% in thicker stacks, for BN and dichalcogenides. It puts MoS₂'s above those of WS₂, MoSe₂ and WSe₂, where the one study of all four puts it lowest. Barriers, binding energies and gaps weren't checked against measurements, and the one wall's width that was is 51% too large. "], "members": [{"member": "GaSe-type Ga₂SeTe (Se–Ga–Ga–Te from the bottom)", "r²SCAN+rVV10": 1.522, "LDA": 1.009, "HSE06": 1.881}, {"member": "SnSe₂", "note": "In r²SCAN+rVV10, rev-vdW-DF2, rev-vdW-DF2 with spin–orbit coupling, optB86b-vdW and LDA a gap is under 0.15 eV, or closed. So small a gap is rough, since the k-mesh and the smearing can move it by a few hundredths of an eV or more. In LDA at least one stacking is a semimetal, so the barriers, and any energies from the usual k-points, are rough. Its own record lists a doubt.", "r²SCAN+rVV10": 0.055, "LDA": -0.056, "HSE06": 0.391}, {"member": "ZrSe₂", "note": "In r²SCAN+rVV10, rev-vdW-DF2, rev-vdW-DF2 with spin–orbit coupling, optB86b-vdW and LDA a gap is under 0.15 eV, or closed. So small a gap is rough, since the k-mesh and the smearing can move it by a few hundredths of an eV or more. In LDA at least one stacking is a semimetal, so the barriers, and any energies from the usual k-points, are rough. Its own record lists a doubt.", "r²SCAN+rVV10": 0.12, "LDA": -0.112, "HSE06": 0.461}], "agreement": {"margin": 0.02, "all methods": {"on_each_member's_sign": {"agree": 1, "disagree": 2}, "on_each_pair's_order": {"agree": 2, "disagree": 1}}, "LDA against r²SCAN+rVV10": {"on_each_member's_sign": {"agree": 1, "disagree": 2}, "on_each_pair's_order": {"agree": 2, "disagree": 1}, "mean_difference": -0.285, "mean_absolute_difference_as_percent_of_the_mean_size": 50.4, "mean_absolute_difference_in_changes_between_members_as_percent_of_their_mean_size": 27.4}, "HSE06 against r²SCAN+rVV10": {"on_each_member's_sign": {"agree": 3, "disagree": 0}, "on_each_pair's_order": {"agree": 3, "disagree": 0}, "mean_difference": 0.345, "mean_absolute_difference_as_percent_of_the_mean_size": 61.0, "mean_absolute_difference_in_changes_between_members_as_percent_of_their_mean_size": 1.6}}}, {"quantity": "the size of the change in the potential's step between the two hollow stackings, in mV", "methods_and_checks": ["Plane-wave PAW DFT in VASP, for free-standing layers with static nuclei, each in its method's own structure. Any values in HSE06 or the RPA are instead single points on the r²SCAN+rVV10 structures. Each layer's type of structure is assumed, and it may never have been made in that form. r²SCAN+rVV10's steps are 10% off measured ones in bilayers and 20% in thicker stacks, for BN and dichalcogenides. It puts MoS₂'s above those of WS₂, MoSe₂ and WSe₂, where the one study of all four puts it lowest. Barriers, binding energies and gaps weren't checked against measurements, and the one wall's width that was is 51% too large. "], "members": [{"member": "SnSe₂", "note": "In r²SCAN+rVV10, rev-vdW-DF2, rev-vdW-DF2 with spin–orbit coupling, optB86b-vdW and LDA a gap is under 0.15 eV, or closed. So small a gap is rough, since the k-mesh and the smearing can move it by a few hundredths of an eV or more. In LDA at least one stacking is a semimetal, so the barriers, and any energies from the usual k-points, are rough. Its own record lists a doubt.", "HSE06-D3(BJ)": 78.6}, {"member": "ZrSe₂", "note": "In r²SCAN+rVV10, rev-vdW-DF2, rev-vdW-DF2 with spin–orbit coupling, optB86b-vdW and LDA a gap is under 0.15 eV, or closed. So small a gap is rough, since the k-mesh and the smearing can move it by a few hundredths of an eV or more. In LDA at least one stacking is a semimetal, so the barriers, and any energies from the usual k-points, are rough. Its own record lists a doubt.", "r²SCAN+rVV10": 97.8, "HSE06-D3(BJ)": 92.9}]}]}